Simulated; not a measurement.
{"formula": "LaVO4", "space_group": "I4_1/a", "property": "lattice thermal conductivity", "of": {"temperature_K": 600}, "method": {"name": "the phonons' Boltzmann equation with three-phonon, four-phonon and isotope scattering, and wave-like tunnelling between branches, on forces from r²SCAN", "program": "The DFT code, phono3py 4.13 and FourPhonon 1.3, with our own scripts for the force constants", "known_error": "In our test of r²SCAN near 300 K on 44 crystals that are bonded in three dimensions, it lay typically 13% above single crystals' measured values and 50% above polycrystals', and one in ten was off by a factor of 2."}, "notes": ["The crystal is taken as perfectly ordered, and any mixing of its elements on one kind of site, as in a solid solution, would usually lower the conductivity, and greatly if their masses differ widely.", "The conductivity is a mean over directions, for the perfect lattice as it is at 0 K, whether or not that survives to this temperature.", "The force constants were fitted to the forces in 118 randomly displaced supercells, with Born charges found by perturbation theory with r²SCAN.", "The strongest bonds set the cubic forces' share, which says little of a loosely held atom.", "The carriers' medians are weighted by the heat that each mode carries, and that of the free path needn't be the product of the other two. These medians follow whichever modes still carry the heat, so more scattering can raise them.", "Branches are counted from the lowest at each wavevector.", "The phonons' mesh has 810 wavevectors, and a listed mode's share of the heat is that of all its equivalent wavevectors together. The modes nearest Γ also stand for the longer waves that the mesh misses, so their shares, and those of the lowest frequencies, depend on the mesh.", "Tunnelling between branches is in the conductivity, and is left out of the shares of the heat and of the medians.", "Wavevectors q are in the reciprocal axes of the conventional cell.", "The remaining notes are on the crystal's structure and ground state.", "In our tests on thirteen oxides of pentavalent V, the gap in r²SCAN was from 13% narrower than the measured one to 30% wider, and more often wider."], "caution": "The crystal's structure or ground state is in some doubt; see the notes after the results.", "structure": {"origin_choice": 2, "cell": {"a": 5.199, "c": 11.951}, "sites": [["La", "4a", 0, 0.25, 0.125], ["V", "4b", 0, 0.25, 0.625], ["O", "16f", 0.1269, 0.0022, 0.7025]], "relaxed_in": "r²SCAN", "starting_structure": "a guess, made by putting other elements into a known structure and scaling its cell"}, "values": {"conductivity_W_per_m_K": 2.7, "conductivity_by_axis_W_per_m_K": {"a": 2.9, "b": 2.9, "c": 2.3}, "isotopically_pure_conductivity_W_per_m_K": 2.7, "conductivity_in_100_nm_grains_W_per_m_K": 2.4, "conductivity_by_axis_within_one_100_nm_grain_W_per_m_K": {"a": 2.5, "b": 2.5, "c": 2.0}, "frequency_below_which_heat_is_carried_in_100_nm_grains_cm-1": {"50%": 79, "90%": 371}, "percent_of_heat_by_the_lowest_three_branches_in_100_nm_grains": 60, "lattice_thermal_diffusivity_mm2_per_s": 0.97, "isochoric_heat_capacity_MJ_per_m3_K": 2.82, "heat_carriers": {"median_free_path_nm": 9.7, "median_speed_km_per_s": 2.8, "median_lifetime_ps": 2.7, "percent_of_heat_capacity_that_carries_half_the_heat": 1.1}, "frequency_below_which_heat_is_carried_cm-1": {"50%": 69, "90%": 334}, "percent_of_heat_by_frequency_cm-1": {"0 to 100": 67, "100 to 200": 18, "200 to 300": 4, "300 to 400": 4, "400 to 500": 1, "500 to 600": 0, "600 to 700": 0, "700 to 800": 2, "over 800": 4}, "percent_of_heat_by_branch": {"1": 23, "2": 22, "3": 21, "4": 3, "5": 4, "6": 3, "7 to 36": 24}, "modes_that_carry_the_most_heat": [{"branch": 3, "at": "q = (1/9, 0, 0)", "equivalent_wavevectors": 4, "frequency_cm-1": 44, "speed_km_per_s": 6.2, "lifetime_ps": 9.9, "percent_of_heat": 4.5}, {"branch": 3, "at": "q = (1/9, 0, 1/5)", "equivalent_wavevectors": 8, "frequency_cm-1": 55, "speed_km_per_s": 5.9, "lifetime_ps": 5.6, "percent_of_heat": 3.5}, {"branch": 2, "at": "q = (1/9, 0, 0)", "equivalent_wavevectors": 4, "frequency_cm-1": 23, "speed_km_per_s": 4.4, "lifetime_ps": 15, "percent_of_heat": 3.2}, {"branch": 3, "at": "q = (0, 0, 1/5)", "equivalent_wavevectors": 2, "frequency_cm-1": 33, "speed_km_per_s": 5.9, "lifetime_ps": 20, "percent_of_heat": 2.8}, {"branch": 1, "at": "q = (1/9, 0, 1/5)", "equivalent_wavevectors": 8, "frequency_cm-1": 26, "speed_km_per_s": 2.8, "lifetime_ps": 16, "percent_of_heat": 2.3}, {"branch": 2, "at": "q = (1/9, 0, 1/5)", "equivalent_wavevectors": 8, "frequency_cm-1": 31, "speed_km_per_s": 3.5, "lifetime_ps": 10, "percent_of_heat": 2.3}, {"branch": 1, "at": "q = (1/9, 1/9, 0)", "equivalent_wavevectors": 4, "frequency_cm-1": 27, "speed_km_per_s": 3.8, "lifetime_ps": 17, "percent_of_heat": 2.3}, {"branch": 1, "at": "q = (1/9, 0, 0)", "equivalent_wavevectors": 4, "frequency_cm-1": 22, "speed_km_per_s": 3.1, "lifetime_ps": 18, "percent_of_heat": 2.0}], "heat_capacity_weighted_anharmonic_linewidth_percent_of_frequency": 3.8, "cubic_forces_at_classical_thermal_displacements_percent_of_harmonic": 21, "four_phonon_percent_of_heat_carrying_phonons_scattering": 10, "tunnelling_percent_of_conductivity": 18}, "ground_state": {"method": "r²SCAN", "program": "dft", "energy_above_hull_meV_per_atom": 18, "magnetic_order": "none"}, "notes_on_the_results": {"notes": ["The conductivity would be 10% higher without four-phonon scattering, and unchanged in the relaxation-time approximation.", "Our own correction for the longest sound waves, which phono3py's mesh samples poorly, gives 10% of the conductivity.", "The grains' walls are taken to scatter every phonon. The conductivity in grains includes 0.50 W/(m K) of tunnelling, which was calculated again with the walls' scattering added to the modes' widths. The values by axis within one grain include tunnelling.", "Tunnelling isn't calculated again for the mean values without four-phonon scattering and with one isotope of each element, but is held at 0.50 W/(m K).", "By the fitted force constants, the lowest optical mode at Γ is 105 cm⁻¹, moving the atoms mostly perpendicular to c, with 86% of its kinetic energy on La and 10% on O; and the lowest mode of the waves that double the cell, at the zone-boundary point q = (0, 0, 1), is 69 cm⁻¹, moving the atoms mostly perpendicular to c, with 72% of its kinetic energy on La, 18% on O and 10% on V. A mode can be low because its atoms are heavy, so these shares needn't show which atom is held most loosely.", "A separate calculation of its harmonic spectrum, by frozen waves, found no imaginary mode at its own wavevectors.", "The remaining notes are on the crystal's structure and ground state.", "The crystal's relaxation began in space group C2/c with 12 atoms in the primitive cell, and ended within 0.03 Å of the higher symmetry of space group I4_1/a.", "The crystal lies 18 meV per atom above another structure of this formula, one from the Materials Project in space group I4_1/amd.", "Another structure of this formula, a measured one (COD 2300278) in space group P2_1/c, lies 8 meV per atom below the crystal."]}, "run_times": {"this_property": ["Drawing of randomly displaced supercells: 3 s on 4 vCPUs (AMD EPYC).", "r²SCAN single point, 44 runs: from 8 s (60 atoms, 6 k-points) to 17 s (60 atoms, 12 k-points) on 16 vCPUs (AMD EPYC), summing to 8.1 min.", "r²SCAN single point, 78 runs: from 15 s (48 atoms, 4 k-points) to 26 s (48 atoms, 2×2×2 k-mesh) on 4 vCPUs (AMD EPYC), summing to 28 min.", "r²SCAN DFPT permittivity and Born charges with their ground state (12 atoms, 75 k-points, further k-points of its own for the field's response): 8 s on 16 vCPUs (AMD EPYC).", "phono3py and FourPhonon, phonon Boltzmann transport with three-phonon scattering and randomly sampled four-phonon processes, after a fit of force constants to given forces (12 atoms, 810 three-phonon q-points): 3.3 min on 16 vCPUs (AMD EPYC).", "Together these used 4.9 vCPU-hours."]}}